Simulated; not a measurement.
{"step": "RhCp(CO)2* → Rh(CO)2* + (Cp)*", "covered_by": "H*, 20 in the cell, or 11.2 a nm²", "abbreviations": {"Cp": "cyclopentadienyl, C5H5"}, "face": "Rh(211)", "about": "Part of a network of reactions for the thermal atomic layer deposition of Rh on itself. The slab was cut from the crystal at rev-vdW-DF2's lattice (a = 3.811 Å), and is 8.4 Å thick, with its lowest 50% of atoms held. It has (111) terraces three atoms wide, between (100) steps. In rev-vdW-DF2's tests of this slab with Cl, CO and an adatom, a finer k-mesh than the energies' moved an energy of adsorption by up to 0.02 eV (1.3%), a wider cell (where the site was the same) by 0.006 eV (0.4%), and more held layers by 0.03 eV (1.7%), where the percentages are of those energies' mean size. The clean slab has no moment in rev-vdW-DF2, but r²SCAN+rVV10 has a magnetic state that is 2 meV an atom lower, which isn't used.", "method": "Plane-wave PAW DFT in our DFT code. rev-vdW-DF2 made the structures and vibrations, from starts that learned potentials proposed, and r²SCAN+rVV10, optB88-vdW and RPBE are single points on those structures. optB88-vdW is close kin to rev-vdW-DF2, so their agreement shows little. RPBE has no dispersion, so it binds large fragments too weakly, to the slab and to each other. A star marks what is adsorbed. Energies are electronic, with no zero-point energy unless they say so. PET-MAD ran with D3 dispersion. The slab is Rh120, with its lowest 60 atoms held, in a cell of 1.78 nm² by 25 Å, with a dipole correction. Its k-mesh is 2×2 shifted for structures and 2×2 shifted for energies, which are extrapolated from a Gaussian smearing of 0.2 eV. Each energy had a search for lower electronic states. rev-vdW-DF2's also tested for a magnet, and the other methods have spin only where it found one. In a bond or a structure the slab's atoms are marked (s) and the layer's (l), and z is from the slab's highest atom under the layer alone. Atoms count as bonded within 1.22 times the sum of their covalent radii plus 0.1 Å, and hollows of different stacking aren't told apart. Wavenumbers are with the slab held still, so by the reduced mass the stretch of a bond to one of its atoms is too low, by up to about half where that atom is much the lighter. The layer is held still too, so the stretch of a heavy atom's bond to one of its light atoms can be several times too low. The layer's copies are spectators, and whatever the equation names is added to them. Every structure has that same count, which stay whole on the slab but are arranged anew, and its energy is taken against the layer alone, as its own search arranged it, which needn't be the lowest way. What is added can squeeze the spectators into the rest of a small cell, which can cost more than on a wide face at this coverage. Only a metal atom that is added, bare or in a complex, may bond to spectators, and not if one of its ligands is their like. Any other bond to one counts as another species, and so as another step. Whether such a layer would form, or last at a process's temperature, isn't tested here. Each reactant and product is at its lowest found, in a cell of its own with the whole layer. But RhCp(CO)2* was sought by landing the free molecule, so a lower form may lie behind a barrier. A path may pass through such a form, and the values still count from the given one.", "the_layer_alone_in_rev-vdW-DF2": {"copies_by_their_bonds": {"H to 2 Rh": 10, "H to 3 Rh": 10}}, "search": "The learned potential PET-MAD began 64 scans, tried tops in 64 further arrangements of the spectators, and refined the lowest. DFT tried 4 of its lowest paths, and a lower one may exist. Moves between sites, of the spectators too, are taken to be faster than the step.", "known_errors": ["Against 15 barriers of small molecules on Ru, Rh, Ir and NiAl, derived from measurements (three are those of functionals that match molecular beams, one of them RPBE), the mean absolute error was 0.41 eV (46% of the mean size) in rev-vdW-DF2, 0.50 (55%) in r²SCAN+rVV10, 0.35 (39%) in optB88-vdW and 0.16 (18%) in RPBE. On average rev-vdW-DF2 put the 7 from the gas 0.56 eV (77%) too low, the 5 splittings on the surface 0.29 eV (31%) too low and the 3 recombinations 0.28 eV (22%) too high. In rev-vdW-DF2, 29 differences between them of over 0.2 eV (0.87 on average) were 58% off, and 86% had the right sign. So rev-vdW-DF2 missed our pass mark (0.2 eV and 25%, with differences under 50% off and 85% right in sign). RPBE met it. Trends between faces are barely tested. No measured case had a halogen, a precursor or a large ligand, or was on Mo or a silicide.", "In all 26 whole reactions that were checked against tabulated enthalpies (of metal halides, carbonyls and RuO₄), all four methods put the way from the gaseous precursor to the film too far uphill, by a mean 1.6 to 1.9 eV a molecule (47% to 57% of the mean size). Their spread doesn't show this error, and how it's shared among the steps is unknown.", "That check is of clean faces. Among spectators only two values were checked, water's binding among O on Ru and CO's barrier to burning among O on Rh (with 0.44 of a layer, against the measured 0.5), and the mean absolute error was 0.18 eV (20% of the mean size) in rev-vdW-DF2, 0.33 (37%) in r²SCAN+rVV10, 0.18 (21%) in optB88-vdW and 0.27 (30%) in RPBE. These are too few for a pass.", "A lower arrangement may exist. A fragment that is no step's reactant has seldom had such a start.", "Of 161 random states and tops on covered faces, a search twice as long from another seed found one lower by over 0.1 eV for 29 (18%), by 1.12 eV at most, and only a higher one for 25. It found one for 1 of the 2 that had none.", "In 14 random cases with no spin in the narrower cells, VASP's r²SCAN+rVV10 gave the saddles' heights over their two ends within 0.008 eV of this program's on average (1.0% of their mean size), and 0.04 eV at worst."], "outcome": "On the lowest proposed path DFT couldn't converge this step's saddle, so the barrier is only an estimate, which may be too high or too low. The top is no stationary point: DFT relaxed it with its reacting coordinates held where PET-MAD's path was highest, and with springs on any other bond within the adsorbate that was about to part. Its distances from the slab were held too, as a first relaxation slid away from that point or was otherwise unsound. ", "top_above_the_reactants_eV": {"clean": {"rev-vdW-DF2": 0.31, "r²SCAN+rVV10": 0.36, "optB88-vdW": 0.23, "RPBE": 0.14}}, "top_above_the_free_molecule_eV": {"clean": {"rev-vdW-DF2": -4.49, "r²SCAN+rVV10": -5.01, "optB88-vdW": -4.41, "RPBE": -2.43}}, "entrance": "PET-MAD pressed the molecule through the layer onto the slab and lifted it off in several ways, and DFT relaxed only the highest point of the lowest one or two, with the height of its centre held and springs that keep its bonds from stretching far, which can raise it. A point whose layer then moved by over 0.8 Å is passed over, so the easiest way in may be lower. It lay 3.4 Å from the slab, and at -0.54 eV against the free molecule in rev-vdW-DF2. So no clear barrier over the gas was seen, but the potential may hide one further in. The layer moved by up to 0.3 Å in that relaxation, so a point further in may lie higher.", "in_rev-vdW-DF2": {"apart": {"RhCp(CO)2*": "Rh to 5 Rh; C to 1 Rh (×7)"}, "at_the_top": {"bonds_to_the_slab_Å": {"Rh1–Rh(s)": [2.62, 2.65, 2.7, 2.71, 2.74], "C2–Rh(s)": [2.38], "C4–Rh(s)": [2.13], "C6–Rh(s)": [2.3], "C8–Rh(s)": [2.22], "C10–Rh(s)": [2.19], "C12–Rh(s)": [1.97], "C14–Rh(s)": [1.96]}, "own_bonds_Å": {"C2–C4": 1.43, "C4–C6": 1.44, "C6–C8": 1.46, "C2–C10": 1.47, "C8–C10": 1.44, "Rh1–C12": 2.01, "C12–O13": 1.18, "Rh1–C14": 2.02, "C14–O15": 1.18}, "bader_charge_e": -0.26, "bader_charges_e": {"Rh1": 0.2, "C2": -0.08, "C4": -0.07, "C6": -0.07, "C8": -0.07, "C10": -0.08, "C12": 0.82, "O13": -1.08, "C14": 0.83, "O15": -1.08}, "work_function_eV": {"the_layer_alone": 5.7, "with_it": 5.21}, "wavenumbers_cm-1": "41 57 71 72 99 120 132 159 189 201 230 247 342 352 362 366 376 377 410 562 570 747 762 774 788 805 851 874 945 973 1015 1032 1056 1230 1293 1300 1348 1382 1800 1817 3077 3103 3115 3119 3133", "to_the_nearest_spectators_Å": ["C8–H(l) 2.49", "H7–H(l) 2.67", "C4–H(l) 2.72"]}}, "notes": ["The clean face's top is no saddle."], "doubts": ["Some of these results are doubtful; see the notes after them."], "notes_on_the_results": {"doubts": ["RhCp(CO)2* has a ring that lies on the surface, and holds its Rh by only one carbon, so it's well on the way to splitting.", "RhCp(CO)2* on the clean face is 0.55 eV higher in rev-vdW-DF2 in the lowest pose found with no bond past the usual limit.", "On PET-MAD 20 of 112 starts of RhCp(CO)2* on the clean face broke up, so it may split as it lands. Its state is only the lowest that stayed whole."]}, "run_times": ["a search for a fragment's layers with the learned potential PET-MAD (162 atoms): 3,652 s on 16 vCPUs (AMD EPYC).", "anneals by molecular dynamics, and relaxations with a learned potential, and not DFT (140 atoms): 106 s on one shared H100.", "relaxations with a learned potential, and not DFT (140 atoms): 1 s on one shared H100.", "rev-vdW-DF2 relaxation of a slab in our DFT code, 4 runs (140 atoms): 114 to 231 s each on 16 vCPUs (AMD EPYC).", "rev-vdW-DF2 single point on a slab in our DFT code, with a search for lower electronic states, 4 runs (140 to 155 atoms): 67 to 1,032 s each on 16 vCPUs (AMD EPYC, Intel Xeon).", "a search for a fragment's poses with the learned potential PET-MAD (135 atoms): 2,460 s on 16 vCPUs (AMD EPYC).", "a search for a step's saddles with the learned potential PET-MAD, 2 runs (135 to 155 atoms): 1,423 to 4,946 s each on 16 vCPUs (AMD EPYC).", "a search for a fragment's poses among spectators with the learned potential PET-MAD (155 atoms): 1,997 s on 16 vCPUs (AMD EPYC).", "rev-vdW-DF2 search for a saddle and its ends in our DFT code, with the learned potential PET-MAD choosing the steps (155 atoms): 1,245 s on 16 vCPUs (AMD EPYC).", "r²SCAN+rVV10 single point on a slab in our DFT code, with a search for lower electronic states, 2 runs (140 to 155 atoms): 243 to 410 s each on 16 vCPUs (AMD EPYC, Intel Xeon).", "optB88-vdW single point on a slab in our DFT code, with a search for lower electronic states, 2 runs (140 to 155 atoms): 110 to 122 s each on 16 vCPUs (AMD EPYC, Intel Xeon).", "RPBE single point on a slab in our DFT code, with a search for lower electronic states, 2 runs (140 to 155 atoms): 112 to 475 s each on 16 vCPUs (AMD EPYC, Intel Xeon).", "rev-vdW-DF2 relaxation of a held top in our DFT code, with the learned potential PET-MAD choosing the steps (155 atoms): 596 s on 16 vCPUs (Intel Xeon).", "rev-vdW-DF2 force constants of an adsorbate by finite differences in our DFT code, 3 runs (155 atoms): 1,354 to 4,203 s each on 16 vCPUs (AMD EPYC, Intel Xeon)."]}